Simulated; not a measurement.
{"formula": "InP", "space_group": "P6_3mc", "property": "a calculation that gave no result", "of": {"calculation": "a search for hops corrected by DFT", "settings": {"ion": "In", "by": "vacancy", "directions": 1}}, "method": {"name": "a search for hops corrected by DFT, for the crystal as relaxed in r²SCAN+rVV10", "program": "UPET 0.3.1, and the DFT code"}, "notes": ["The remaining notes are on the crystal's structure and ground state.", "The gap in r²SCAN+rVV10 is typically 20 to 30% too narrow, by our tests."], "structure": {"cell": {"a": 4.155, "c": 6.82}, "sites": [["In", "2b", "1/3", "2/3", 0], ["P", "2b", "1/3", "2/3", 0.3745]], "relaxed_in": "r²SCAN+rVV10", "starting_structure": "a calculated one from the Open Quantum Materials Database"}, "ground_state": {"method": "r²SCAN+rVV10", "program": "dft", "energy_above_hull_meV_per_atom": 0, "magnetic_order": "none"}, "notes_on_the_results": {"notes": ["No barrier is given for In by vacancies, since DFT didn't settle the saddle in 10 steps from the learned potential's structure. The search ran in the learned potential PET-MAD, in a supercell of 48 atoms that repeats every 10.8 Å, with the crystal's lattice held. The vacancy is made by removing In³⁺, against a uniform background charge. A real vacancy may take a lower charge than that. Energies are counted from the vacancy's lowest form, and the potential's values, in the same supercell, are in brackets. Those values and all of the potential's other figures below come from structures that the potential relaxed and DFT didn't. The hop calculated in r²SCAN+rVV10 is one of 4.16 Å along a, with its saddle at 1.80 eV (0.94). DFT's steps broke off before they had settled the saddle at 1.80 eV, so that energy is only the last step's, and is no result. The potential's own energies, on structures that it relaxed and DFT didn't, give 0.94 eV in this supercell. Taken as they stand, DFT's give a path in the ab plane at 1.80 eV. That figure comes from a run that broke down, so it is no result. The potential's own figures are also in doubt, since the top of a hop that may decide the barrier changes from 0.94 to 1.25 eV between supercells of 48 and 192 atoms. Within one search, any second potential only recalculates the energies, with no atom moved, and its figures aren't given here."]}, "run_times": {"this_calculation": ["The learned potential PET-MAD, relaxations and nudged elastic bands for a vacancy's hops, then single points of the smaller cell in PET-OMat (47 atoms, at least 2 paths, minima and saddles relaxed again with 191 atoms): 4.2 min on 16 vCPUs (AMD EPYC).", "The learned potential PET-MAD, finite-difference Hessian to precondition DFT's steps, 2 runs (47 atoms): 25 to 28 s each on 4 vCPUs (Intel Xeon).", "r²SCAN+rVV10 single point, 13 runs (47 atoms, 1 k-point, charged cell): 11 to 20 s each on 4 vCPUs (AMD EPYC), summing to 3.6 min.", "Together these used 86 vCPU-minutes."]}}